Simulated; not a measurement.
{"formula": "RbVOBr4", "space_group": "C2", "property": "relaxed structure and formation energy", "method": {"name": "r²SCAN+rVV10", "program": "dft"}, "notes": ["A learned potential took the relaxation's first steps, and DFT finished it. No distortion of lower symmetry was looked for, except any that an order of spins or orbitals brings, so the crystal may be unstable against one.", "The hull is built from a list of measured and predicted phases of these elements, in the same method. Most of those were relaxed by a learned potential and then loosely by DFT, which in a few left the potential's cell as it was.", "In our tests the cohesive energies of 22 transition metals missed by 0.4 eV per atom on average, and a compound carries its elements' errors in proportion.", "A label such as Br1 counts that element's sites, in the structure's order.", "The formation energy is relative to bcc Rb, bcc V, O₂ molecules and solid Br₂.", "Our list of phases has no other structure of this formula, so none was compared."], "caution": "Some of these results are doubtful; see the notes after them.", "structure": {"cell": {"a": 12.312, "b": 4.419, "c": 7.472, "beta": 108.79}, "sites": [["Rb", "2a", 0, 0, 0], ["V", "2b", 0, 0.3951, 0.5], ["O", "2b", 0, 0.0402, 0.5], ["Br", "4c", 0.1412, 0.5062, 0.3473], ["Br", "4c", 0.1503, 0.5016, 0.8026]], "relaxed_in": "r²SCAN+rVV10", "before_relaxation": {"source": "a calculated one from the Alexandria database", "space_group": "C2", "cell": {"a": 13.433, "b": 5.033, "c": 7.426, "beta": 109.39}, "sites": [["Rb", "2a", 0, 0, 0], ["V", "2b", 0, 0.3991, 0.5], ["O", "2b", 0, 0.0798, 0.5], ["Br", "4c", 0.1314, 0.5067, 0.3483], ["Br", "4c", 0.1377, 0.5034, 0.8077]]}}, "values": {"formation_energy_eV_per_atom": -1.511, "energy_above_hull_meV_per_atom": 24, "cohesive_energy_eV_per_atom": 3.59, "band_gap_eV": 1.01, "gap_is_direct": false, "least_direct_gap_eV": 1.04, "density_g_per_cm3": 4.07, "volume_Å3_per_atom": 27.49, "magnetic_order": "none", "dimensions_of_bonding": 3, "is_polar": true, "nearest_neighbours_Å": {"V–O": 1.57, "V–Br": 2.42, "Rb–Br": 3.41}, "neighbours": {"Rb": "10 Br (8 at 3.41 to 3.50 and 2 at 4.08 Å) and 2 O at 3.74 Å [distorted RbBr₁₀O₂ cuboctahedron]", "V": "1 O at 1.57 Å and 4 Br (2 at 2.42 and 2 at 2.46 Å) [VOBr₄ square pyramid]", "O": "1 V at 1.57 Å and 2 Rb at 3.74 Å", "Br1": "1 V at 2.42 Å and 2 Rb at 3.41 and 3.44 Å", "Br2": "1 V at 2.46 Å and 3 Rb (1 at 3.49, 1 at 3.50 and 1 at 4.08 Å)"}, "lowest_mixture_of_other_formulas": [{"formula": "Rb2VBr6", "space_group": "I4/mmm", "share_of_atoms": 0.346, "formation_energy_eV_per_atom": -1.475, "structure_is_by_analogy": true}, {"formula": "VOBr2", "space_group": "Imm2", "share_of_atoms": 0.286, "formation_energy_eV_per_atom": -1.644, "structure_is_by_analogy": true}, {"formula": "RbBr3", "space_group": "Pnma", "share_of_atoms": 0.264, "formation_energy_eV_per_atom": -1.063, "structure_is_by_analogy": true}, {"formula": "V6O13", "space_group": "C2/m", "share_of_atoms": 0.104, "formation_energy_eV_per_atom": -2.628, "structure_is_from": "the Materials Project"}], "energy_above_that_mixture_meV_per_atom": 24}, "notes_on_the_results": {"notes": ["The crystal's strongest bonds, judged by their lengths, formed layers before its relaxation, and now form a three-dimensional network. A bond that joins them, Rb–Br, has shortened from 4.59 to 4.08 Å.", "No moments survive from a start with parallel spins.", "The band gap is indirect, from a point near k = (0.78, 0.06, −0.06) to Γ. The least direct gap lies at a point near k = (0.66, 0, 0). Here k is in the reciprocal axes of the conventional cell.", "At its size, the gap in r²SCAN+rVV10 is typically 20 to 40% too narrow, by our tests, and can be under half the real one."], "on_the_method": {"known_error": "On compounds with a large volume per atom in our tests, it missed measured formation enthalpies by 0.06 eV per atom and volumes by 1.7% on average. Its competing phases and elements may have used any of our builds. Put on one zero, their energies agreed within 0.13 meV per atom in nine of ten, but about one magnetic run in fifty ended in another state."}}, "run_times": {"relaxation_and_ground_state": ["The learned potential PET-OMat, first guess at the structure, which DFT may not use (7 atoms): 11 s on 4 vCPUs (AMD EPYC).", "r²SCAN+rVV10 single point (7 atoms, 36 k-points, spin-polarised): 12 s on 4 vCPUs (AMD EPYC).", "r²SCAN+rVV10 relaxation, 3 runs (7 atoms): from 9 s (108 k-points, 2 steps) to 12 s (100 k-points, 9 steps) on 16 vCPUs (AMD EPYC), summing to 31 s.", "r²SCAN+rVV10 single point with band energies, 2 runs (7 atoms, 50 k-points): 12 s (bands at 87 k-points) and 12 s (bands at 30 k-points) on 4 vCPUs.", "Together these used 11 vCPU-minutes."]}}